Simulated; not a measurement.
{"formula": "Ba2La4CuPtO10", "space_group": "Cmmm", "property": "relaxed structure and formation energy", "method": {"name": "r²SCAN", "program": "dft", "known_error": "On oxides and halides in our tests, it missed measured formation enthalpies by 0.07 eV per atom and volumes by 1% on average. Its competing phases and elements may have used any of our builds. Put on one zero, their energies agreed within 0.13 meV per atom in nine of ten, but about one magnetic run in fifty ended in another state."}, "notes": ["A learned potential took the relaxation's first steps, and DFT finished it. No distortion of lower symmetry was looked for, except any that an order of spins or orbitals brings, so the crystal may be unstable against one.", "The values with spin–orbit coupling rest on a further run, with no atom moved and the spins started along c. All the others leave it out.", "The hull is built from a list of measured and predicted phases of these elements, in the same method. Most of those were relaxed by a learned potential and then loosely by DFT, which in a few left the potential's cell as it was.", "In our tests the cohesive energies of 22 transition metals missed by 0.4 eV per atom on average, and a compound carries its elements' errors in proportion.", "A label such as La1 counts that element's sites, in the structure's order.", "Our list of phases has no other structure of this formula, so none was compared.", "The relaxed crystal is itself among the listed phases, one from the Materials Project.", "r²SCAN binds monovalent Cu in oxides too weakly against divalent Cu and the metal, by about 0.1 eV for each Cu atom in our test against measurement. So it makes Cu₂O unstable against CuO and Cu, though the real one is stable.", "r²SCAN can choose the wrong magnetic order, or give one to a crystal that really has none."], "caution": "Some of these results are doubtful; see the notes after them.", "structure": {"cell": {"a": 9.699, "b": 9.761, "c": 5.899}, "sites": [["Ba", "4e", 0.25, 0.25, 0], ["La", "4h", 0.1725, 0, 0.5], ["La", "4j", 0, 0.3229, 0.5], ["Cu", "2a", 0, 0, 0], ["Pt", "2b", 0.5, 0, 0], ["O", "4f", 0.25, 0.25, 0.5], ["O", "8n", 0, 0.1374, 0.2391], ["O", "8o", 0.3561, 0, 0.2441]], "relaxed_in": "r²SCAN", "before_relaxation": {"source": "a calculated one from the Materials Project", "space_group": "Cmmm", "cell": {"a": 9.769, "b": 9.818, "c": 5.951}, "sites": [["Ba", "4e", 0.25, 0.25, 0], ["La", "4h", 0.1742, 0, 0.5], ["La", "4j", 0, 0.3214, 0.5], ["Cu", "2a", 0, 0, 0], ["Pt", "2b", 0.5, 0, 0], ["O", "4f", 0.25, 0.25, 0.5], ["O", "8n", 0, 0.137, 0.2419], ["O", "8o", 0.3577, 0, 0.2475]]}}, "values": {"formation_energy_eV_per_atom": -2.893, "energy_above_hull_meV_per_atom": 1, "cohesive_energy_eV_per_atom": 6.1, "band_gap_eV": 1.52, "gap_is_direct": false, "least_direct_gap_eV": 1.61, "density_g_per_cm3": 7.43, "volume_Å3_per_atom": 15.51, "magnetic_order": "ferromagnetic", "kind_of_order_is_decided_in_this_method": false, "net_moment_μB_per_formula_unit": 1.0, "formation_energy_with_spin_orbit_eV_per_atom": -2.892, "band_gap_with_spin_orbit_eV": 1.43, "dimensions_of_bonding": 3, "is_polar": false, "nearest_neighbours_Å": {"Cu–O": 1.95, "Pt–O": 2.01, "La–O": 2.33, "Ba–O": 2.95}, "neighbours": {"Ba": "10 O (2 at 2.95 and 8 at 3.01 Å)", "La1": "8 O (2 at 2.33, 2 at 2.55 and 4 at 2.64 Å)", "La2": "8 O (2 at 2.38, 2 at 2.53 and 4 at 2.69 Å)", "Cu": "4 O at 1.95 Å [CuO₄ square]", "Pt": "4 O at 2.01 Å [PtO₄ square]", "O1": "4 La (2 at 2.53 and 2 at 2.55 Å) and 2 Ba at 2.95 Å", "O2": "1 Cu at 1.95 Å, 3 La (1 at 2.38 and 2 at 2.64 Å) and 2 Ba at 3.01 Å", "O3": "1 Pt at 2.01 Å, 3 La (1 at 2.33 and 2 at 2.69 Å) and 2 Ba at 3.01 Å"}, "shortest_distances_of_other_pairs_Å": {"La–La": 3.35, "La–Cu": 3.39, "La–Pt": 3.42, "Ba–Cu": 3.44, "Ba–Pt": 3.44, "Ba–La": 3.88}, "lowest_mixture_of_other_formulas": [{"formula": "BaLa2CuO5", "space_group": "P4/mbm", "share_of_atoms": 0.5, "formation_energy_eV_per_atom": -2.884, "structure_is_from": "our own calculations"}, {"formula": "BaLa2PtO5", "space_group": "P4/mbm", "share_of_atoms": 0.5, "formation_energy_eV_per_atom": -2.903, "structure_is_from": "the Materials Project"}], "energy_above_that_mixture_meV_per_atom": 1}, "notes_on_the_results": {"notes": ["The lowest orders that were compared lie within 1 meV per magnetic atom of each other, so in this method the crystal would order only below about 10 K, if at all, unless other pairs of spins couple more strongly.", "Through its 10 O, Ba shares faces with 8 La, edges with 4 Ba, 2 Cu and 2 Pt, and corners with 2 Ba and 8 La. Through its 8 O, La1 shares faces with 4 Ba and 5 La, edges with 2 Cu, and corners with 4 Ba, 2 La and 2 Pt. Through its 8 O, La2 shares faces with 4 Ba and 5 La, edges with 2 Pt, and corners with 4 Ba, 2 La and 2 Cu. Through its 4 O, Cu shares edges with 4 Ba and 4 La, and corners with 4 La. Through its 4 O, Pt shares edges with 4 Ba and 4 La, and corners with 4 La.", "The formation energy is relative to bcc Ba, double hcp La, fcc Cu, fcc Pt and O₂ molecules.", "The magnetic order is undecided, since the lowest states are too close to rank with confidence.", "The gap depends on the order: in r²SCAN and on the same k-points, another state, with opposed spins and no net moment, has a gap that is 0.05 eV wider.", "The band gap runs from the top of the valence bands at the zone-boundary point k = (0, 0, 0.5) in the majority spin to the bottom of the conduction bands at Γ in the other. The least direct gap within one spin lies at a point near k = (0, 0.67, 0.5). Here k is in the reciprocal axes of the conventional cell.", "Without a U, the gap in r²SCAN of a compound with moments on an open d shell can be several times too narrow."]}, "run_times": {"relaxation_and_ground_state": ["r²SCAN single point, 6 runs: from 11 s (18 atoms, 32 k-points, spin-polarised, light settings) to 37 s (36 atoms, 16 k-points, spin-polarised, light settings) on 4 vCPUs (AMD EPYC), summing to 2.2 min.", "r²SCAN single point, 4 runs (spin-polarised): from 12 s (36 atoms, 16 k-points, light settings) to 50 s (36 atoms, 64 k-points) on 16 vCPUs (AMD EPYC), summing to 95 s.", "r²SCAN relaxation (18 atoms, 32 k-points, spin-polarised, 5 steps): 15 s on 16 vCPUs (AMD EPYC).", "r²SCAN single point with band energies, 2 runs (18 atoms, 128 k-points, spin-polarised): 25 s (bands at 57 k-points) and 27 s (bands at 55 k-points) on 16 vCPUs (AMD EPYC).", "r²SCAN single point with band energies (18 atoms, 24 k-points, bands at 14 k-points, spin-polarised): 27 s on 4 vCPUs (AMD EPYC).", "r²SCAN+SOC single point with band energies (18 atoms, 24 k-points, bands at 14 k-points): 62 s on 16 vCPUs (AMD EPYC).", "Together these used 71 vCPU-minutes."]}}